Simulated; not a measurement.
{"formula": "C8H4FN3O3", "space_group": "P-1", "property": "orbital make-up of the electronic states", "method": {"name": "r²SCAN+rVV10, with Löwdin's projections of the states", "program": "our DFT code", "known_error": "In our tests on 61 crystals, our DFT code and VASP agreed within 0.05 eV on a centre and 1 point on a share nine times in ten, but another choice of orbitals often changes a share by 10 to 60% of itself, and typically moves a centre by 0.1 eV, or by 0.3 for an early metal's d and 0.7 for a metal's p."}, "notes": ["Our DFT code projects the states on free atoms' orbitals, made orthogonal by Löwdin's method, and our own script averages over energy, so counts and shares are approximate.", "A shell's centre is the mean energy of the middle 80% of its filled states, over all its element's atoms, and its marks are the means around their 10% and 90% points. Its count includes its share of the bonds, so a formally empty shell has one too.", "Energies are from the valence-band top, and states are counted down to −12 eV. A shell may have gaps between its marks, so its centre is a mean and needn't be a level. Weight in a distant band can pull a mark far out, and the centre too.", "The shares of the highest filled and the lowest empty state are means over any states that are degenerate with them. Those within 0.3 eV can differ, since a flatter band nearby can outweigh that state.", "The rest of the states lies in shells that aren't named, such as most elements' outer s, or in no orbital, as between the atoms.", "The remaining notes are on the crystal's structure and ground state.", "In a crystal of molecules, the gap in r²SCAN+rVV10 was typically 35 to 45% narrower than by G₀W₀ in our tests."], "caution": "Some of these results are doubtful; see the notes after them.", "values": {"filled_shells": {"C 2p": {"electrons_per_atom": 2.5, "centre_eV": -5.48, "lower_mark_eV": -10.2, "upper_mark_eV": -1.1}, "H 1s": {"electrons_per_atom": 0.6, "centre_eV": -6.45, "lower_mark_eV": -10.3, "upper_mark_eV": -3.8}, "O 2p": {"electrons_per_atom": 4.5, "centre_eV": -3.35, "lower_mark_eV": -8.1, "upper_mark_eV": -1.0}, "N 2p": {"electrons_per_atom": 3.0, "centre_eV": -5.44, "lower_mark_eV": -9.9, "upper_mark_eV": -0.8}, "F 2p": {"electrons_per_atom": 5.3, "centre_eV": -6.04, "lower_mark_eV": -9.4, "upper_mark_eV": -3.2}}, "shares_within_0.3_eV_of_the_valence_band_top_percent": {"C 2p": 48, "N 2p": 29, "O 2p": 22, "the rest": 1}, "shares_within_0.3_eV_of_the_conduction_band_bottom_percent": {"O 2p": 40, "C 2p": 33, "N 2p": 24, "F 2p": 1, "the rest": 3}, "shares_of_the_highest_filled_state_percent": {"C 2p": 45, "N 2p": 32, "O 2p": 22, "the rest": 1}, "shares_of_the_lowest_empty_state_percent": {"O 2p": 38, "C 2p": 35, "N 2p": 24, "F 2p": 1, "the rest": 3}}, "structure": {"cell": {"a": 5.507, "b": 8.113, "c": 8.624, "alpha": 80.34, "beta": 89.39, "gamma": 80.54}, "sites": [["C", "2i", 0.0018, 0.1282, 0.2784], ["C", "2i", 0.0278, 0.2097, 0.1175], ["C", "2i", 0.0986, 0.3568, 0.8103], ["C", "2i", 0.0949, 0.7372, 0.155], ["C", "2i", 0.127, 0.8116, 1.0014], ["C", "2i", 0.2171, 0.3085, 0.083], ["C", "2i", 0.2507, 0.3806, 0.9265], ["C", "2i", 0.3341, 0.2657, 0.3407], ["H", "2i", 0.1577, 0.1038, 0.4983], ["H", "2i", 0.2737, 0.885, 0.9734], ["H", "2i", 0.3926, 0.4583, 0.8951], ["H", "2i", 0.4491, 0.2847, 0.4355], ["O", "2i", 0.1449, 0.9696, 0.6793], ["O", "2i", 0.2635, 0.6667, 0.4047], ["O", "2i", 0.3996, 0.8635, 0.2422], ["N", "2i", 0.1625, 0.1658, 0.3835], ["N", "2i", 0.2631, 0.7573, 0.2755], ["N", "2i", 0.3681, 0.3375, 0.1974], ["F", "2i", 0.1404, 0.4251, 0.6635]], "relaxed_in": "r²SCAN+rVV10", "starting_structure": "a measured one from the Crystallography Open Database"}, "ground_state": {"method": "r²SCAN+rVV10", "program": "our DFT code", "energy_above_hull_meV_per_atom": 382, "magnetic_order": "none"}, "notes_on_the_results": {"notes": ["What a shell has below the lowest energy that is counted, as in the 2s bands of N, O and F, is left out, so its count can be short. That limit may run through a band here, so the marks and centres of C 2p and H 1s may depend on it.", "The remaining notes are on the crystal's structure and ground state.", "Its volume ends 7% smaller than in the measured structure from which it began. The calculation leaves out thermal and zero-point expansion."]}, "run_times": {"this_property": ["Our DFT code, r²SCAN+rVV10 single point with density of states (38 atoms, 60 k-points, 490-point k-mesh for the density of states): 81 s on 16 vCPUs (AMD EPYC)."]}}